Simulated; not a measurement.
{"formula": "K3ZnH5", "space_group": "I4/mcm", "property": "effective masses", "method": {"name": "r²SCAN without spin–orbit coupling or phonons, as the bare bands' conductivity masses, averaged over each edge's carriers at 300 K", "program": "The DFT code and BoltzTraP2 26.3.1", "known_error": "In our tests against HSE06 with spin–orbit coupling, r²SCAN's mean masses were 8% off for the electrons of 12 semiconductors and 13% off for the holes of nine, which were mostly too light."}, "notes": ["A carrier's mass is the harmonic mean over directions.", "The distance to the next band is the least at one k-point, among the states within 0.1 eV of the edge.", "Coordinates of k are in the reciprocal axes of the conventional cell.", "The remaining notes are on the crystal's structure and ground state.", "The gap in r²SCAN is typically 20 to 30% too narrow, by our tests."], "values": {"electron_mass_mₑ": 0.8, "electron_masses_by_direction_mₑ": {"in the ab plane": 1.1, "along c": 0.53}, "electron_density_of_states_mass_mₑ": 1.9, "effective_density_of_conduction_states_at_300_K_per_cm3": 6.7e+19, "conduction_bottom_at": "near k = (0.22, 0, 0)", "distance_to_the_next_conduction_band_eV": 0.0, "hole_mass_mₑ": 2.5, "hole_masses_by_direction_mₑ": {"in the ab plane": 3.5, "along c": 1.6}, "hole_density_of_states_mass_mₑ": 2.3, "effective_density_of_valence_states_at_300_K_per_cm3": 8.6e+19, "valence_top_at": "Γ", "distance_to_the_next_valence_band_eV": 0.42}, "structure": {"cell": {"a": 7.462, "c": 11.124}, "sites": [["K", "4a", 0, 0, 0.25], ["K", "8h", 0.179, 0.679, 0], ["Zn", "4b", 0, 0.5, 0.25], ["H", "4c", 0, 0, 0], ["H", "16l", 0.125, 0.625, 0.3379]], "relaxed_in": "r²SCAN", "starting_structure": "a measured one, of the deuterated compound, from the Crystallography Open Database"}, "ground_state": {"method": "r²SCAN", "program": "dft", "energy_above_hull_meV_per_atom": 0, "magnetic_order": "none"}, "run_times": {"this_property": ["r²SCAN single point with band energies, 3 runs (18 atoms, 3×3×3 k-mesh): from 5 s (bands at 1 k-point) to 10 s (bands at 23 k-points) on 4 vCPUs (AMD EPYC), summing to 22 s.", "r²SCAN single point with band energies, 4 runs (18 atoms, 3×3×3 k-mesh): from 10 s (bands at 121 k-points) to 12 s (bands at 320 k-points) on 16 vCPUs (AMD EPYC), summing to 42 s.", "BoltzTraP2, band interpolation and Boltzmann transport (18 atoms, 6 bands, 324 irreducible k-points): 10 s on 4 vCPUs (AMD EPYC).", "Together these used 13 vCPU-minutes."]}}